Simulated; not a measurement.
{"formula": "TiCo3Ir2Al2", "space_group": "P-4m2", "property": "magnetic ground state among collinear orders", "method": {"name": "r²SCAN", "program": "dft", "known_error": "On metals of V to Ni other than oxides and halides in our tests, it told rightly whether a magnet has a net moment or is an antiferromagnet in 82 of 96, made strong magnets' net moments 14% too large on average, and gave moments to 13 of 22 that have no magnetic order. Its competing phases and elements may have used any of our builds. Put on one zero, their energies agreed within 0.13 meV per atom in nine of ten, but about one magnetic run in fifty ended in another state."}, "notes": ["The moments are spins alone, and a site's is that within a sphere whose radius is about 0.4 of its atom's shortest bond.", "A label such as Co1 counts that element's sites, in the structure's order.", "The values with spin–orbit coupling rest on a further run, with no atom moved and the spins started along c. All the others leave it out.", "The polarisation is averaged over about 0.1 eV.", "Moments that are too large can reverse the polarisation's sign, as they do in iron.", "r²SCAN puts the magnetic metals Cr, Fe and Co too low in energy beside many of their compounds, so one that has been made can seem unstable, most of all where that element is among its competing phases.", "In our tests r²SCAN made most magnetic metals' net moments too large, a few by over half. A weak moment can be several times too large, and even a large one may not be real."], "caution": "Some of these results are doubtful; see the notes after them.", "structure": {"cell": {"a": 4.19, "c": 5.904}, "sites": [["Ti", "1a", 0, 0, 0], ["Co", "1c", 0.5, 0.5, 0.5], ["Co", "2g", 0, 0.5, 0.263], ["Ir", "2g", 0, 0.5, 0.7493], ["Al", "1b", 0.5, 0.5, 0], ["Al", "1d", 0, 0, 0.5]], "relaxed_in": "r²SCAN", "starting_structure": "a calculated one from the Open Quantum Materials Database"}, "values": {"magnetic_order": "ferromagnetic", "kind_of_order_is_decided_in_this_method": true, "net_moment_μB_per_formula_unit": 4.73, "magnetisation_T": 0.53, "site_moments_μB": {"Ti": -0.2, "Co1": 2.06, "Co2": 1.53, "Ir": 0.2, "Al2": -0.05}, "spin_polarisation_at_fermi_level_percent": 22, "with_spin_orbit": {"sizes_of_spin_moments_μB": {"Ti": 0.19, "Co": {"from": 1.53, "to": 2.05}, "Ir": 0.19}, "net_spin_moment_μB_per_formula_unit": 4.74}, "without_it_on_the_same_k_points": {"sizes_of_spin_moments_μB": {"Ti": 0.2, "Co": {"from": 1.53, "to": 2.05}, "Ir": 0.2}, "net_spin_moment_μB_per_formula_unit": 4.72}, "list_of_orders": [{"order": "parallel spins", "energy_meV_per_magnetic_atom": 0}, {"order": "spins opposed in none of the Co1–Co2 pairs at 2.52 Å, all of the Co2–Co2 pairs at 4.29 Å and none of the Co1–Co2 pairs at 4.89 Å", "energy_meV_per_magnetic_atom": 18.6}, {"order": "spins opposed in 1/4 of the Co1–Co2 pairs at 2.52 Å, half of the Co2–Co2 pairs at 4.29 Å and 3/4 of the Co1–Co2 pairs at 4.89 Å", "energy_meV_per_magnetic_atom": 86}, {"order": "spins opposed in all of the Co1–Co2 pairs at 2.52 Å, all of the Co2–Co2 pairs at 4.29 Å and all of the Co1–Co2 pairs at 4.89 Å", "energy_meV_per_magnetic_atom": 193}]}, "ground_state": {"method": "r²SCAN", "program": "dft", "energy_above_hull_meV_per_atom": 83}, "notes_on_the_results": {"notes": ["By their coarse meshes of k-points, the list's energies can be several meV off.", "This is the lowest state found from 11 collinear starts. The list's distances and energies, per Co, are from rougher runs with fewer k-points, on the structure relaxed from parallel spins. With the two compared states relaxed and with the full k-points, the best other state lies 15.0 meV per Co higher. The list leaves out further states, from +86 up."]}}